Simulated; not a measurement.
{"formula": "Y6GeSe2S3", "space_group": "C2/m", "property": "relaxed structure and formation energy", "method": {"name": "r²SCAN", "program": "dft", "known_error": "On compounds other than oxides and halides in our tests, it missed measured formation enthalpies by 0.06 eV per atom and volumes by 1.6% on average. Its competing phases and elements may have used any of our builds. Put on one zero, their energies agreed within 0.13 meV per atom in nine of ten, but about one magnetic run in fifty ended in another state."}, "notes": ["A learned potential took the relaxation's first steps, and DFT finished it. No distortion of lower symmetry was looked for, except any that an order of spins or orbitals brings, so the crystal may be unstable against one.", "The hull is built from a list of measured and predicted phases of these elements, in the same method. Most of those were relaxed by a learned potential and then loosely by DFT, which in a few left the potential's cell as it was.", "In our tests the cohesive energies of 22 transition metals missed by 0.4 eV per atom on average, and a compound carries its elements' errors in proportion.", "The states at the Fermi level are averaged over about 0.1 eV.", "A label such as Y1 counts that element's sites, in the structure's order.", "The formation energy is relative to hcp Y (ferromagnetic in r²SCAN, unlike the real metal; the moments lower that metal by about 40 meV per Y atom), diamond Ge, trigonal Se and orthorhombic S₈.", "Our list of phases has no other structure of this formula, so none was compared."], "structure": {"cell": {"a": 6.962, "b": 12.047, "c": 6.928, "beta": 109.51}, "sites": [["Y", "4i", 0.2357, 0, 0.7396], ["Y", "8j", 0.2479, 0.1615, 0.2601], ["Ge", "2a", 0, 0, 0], ["Se", "4g", 0, 0.3336, 0], ["S", "2d", 0, 0.5, 0.5], ["S", "4h", 0, 0.1698, 0.5]], "relaxed_in": "r²SCAN", "before_relaxation": {"source": "a calculated one from the Alexandria database", "space_group": "C2/m", "cell": {"a": 6.972, "b": 12.065, "c": 6.965, "beta": 109.46}, "sites": [["Y", "4i", 0.2359, 0, 0.7385], ["Y", "8j", 0.2485, 0.1617, 0.2623], ["Ge", "2a", 0, 0, 0], ["Se", "4g", 0, 0.3334, 0], ["S", "2d", 0, 0.5, 0.5], ["S", "4h", 0, 0.1694, 0.5]]}}, "values": {"formation_energy_eV_per_atom": -2.035, "energy_above_hull_meV_per_atom": 8, "cohesive_energy_eV_per_atom": 5.58, "band_gap_eV": 0.0, "states_at_fermi_level_per_eV_per_atom": 0.36, "unenhanced_sommerfeld_coefficient_mJ_per_K2_per_mol_of_atoms": 0.84, "density_g_per_cm3": 5.22, "volume_Å3_per_atom": 22.82, "magnetic_order": "none", "dimensions_of_bonding": 3, "is_polar": false, "nearest_neighbours_Å": {"Y–S": 2.77, "Y–Ge": 2.81, "Y–Se": 2.91}, "neighbours": {"Y1": "3 S (2 at 2.80 and 1 at 2.86 Å), 1 Ge at 2.81 Å and 2 Se at 2.91 Å", "Y2": "3 S (2 at 2.77 and 1 at 2.83 Å), 1 Ge at 2.82 Å and 2 Se at 2.91 Å", "Ge": "6 Y (2 at 2.81 and 4 at 2.82 Å) [octahedron]", "Se": "6 Y at 2.91 Å", "S1": "6 Y (4 at 2.77 and 2 at 2.86 Å)", "S2": "6 Y (2 at 2.77, 2 at 2.80 and 2 at 2.83 Å)"}, "shortest_distances_of_other_pairs_Å": {"Y–Y": 3.81}, "lowest_mixture_of_other_formulas": [{"formula": "Y4GeSe3", "space_group": "I4/mmm", "share_of_atoms": 0.444, "formation_energy_eV_per_atom": -1.881, "structure_is_from": "Alexandria"}, {"formula": "YS", "space_group": "Fm-3m", "share_of_atoms": 0.333, "formation_energy_eV_per_atom": -2.264, "structure_is_from": "the Materials Project"}, {"formula": "Y4GeS3", "space_group": "I4/mmm", "share_of_atoms": 0.222, "formation_energy_eV_per_atom": -2.038, "structure_is_by_analogy": true}], "energy_above_that_mixture_meV_per_atom": 8}, "notes_on_the_results": {"notes": ["Through its 2 Se and 3 S, each Y shares edges with 8 Y, and corners with 9 Y (Y–S/Se–Y 89 to 180°). That count leaves out Ge.", "No lower state came from starting with parallel spins."]}, "run_times": {"relaxation_and_ground_state": ["The learned potential PET-MAD, first guess at the structure, which DFT may not use (12 atoms): 11 s on 4 vCPUs (Intel Xeon).", "r²SCAN single point, 2 runs (12 atoms): 13 s (5×5×5 k-mesh, light settings) and 17 s (32 k-points, spin-polarised) on 4 vCPUs (AMD EPYC).", "r²SCAN single point, 3 runs (12 atoms): from 9 s (5×5×5 k-mesh, spin-polarised, light settings) to 12 s (288 k-points) on 16 vCPUs (AMD EPYC), summing to 31 s.", "r²SCAN relaxation (12 atoms, 135 k-points, 4 steps): 12 s on 16 vCPUs (AMD EPYC).", "r²SCAN single point with band energies (12 atoms, 192 k-points, bands at 244 k-points): 19 s on 16 vCPUs (AMD EPYC).", "Together these used 19 vCPU-minutes."]}}